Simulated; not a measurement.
{"fragment": "SiH3SiHSiH3", "formula": "Si3H7", "covered_by": "CO*, 12 in the cell, or 9.6 a nm²", "face": "tetragonal WSi₂(112)", "about": "Part of a network of reactions for the thermal atomic layer deposition of WSi2 on itself. The slab was cut from the crystal at rev-vdW-DF2's lattice (a = 3.226, c = 7.858 Å), and is 8.4 Å thick, with its lowest 57% of atoms held and Si outermost. In rev-vdW-DF2 it had the lowest surface energy of 19 endings of 9 low-index faces that aren't polar, each in its smallest cell, at chemical potentials midway between those of the film's equilibria with its two neighbouring solids. In rev-vdW-DF2's tests of this slab with Cl, CO and an adatom, a finer k-mesh than the energies' moved an energy of adsorption by up to 0.005 eV (0.3%), a wider cell (where the site was the same) by 0.04 eV (2.4%), and more held layers by 0.09 eV (5.5%), where the percentages are of those energies' mean size. Its outer atoms shift off their symmetric places, in patterns that lie within 0.02 eV a cell of one another. The film is taken to be this form of the crystal, though it may grow in another, or be amorphous.", "method": "Plane-wave PAW DFT in our DFT code. rev-vdW-DF2 made the structures and vibrations, from starts that learned potentials proposed, and r²SCAN+rVV10, optB88-vdW and RPBE are single points on those structures. optB88-vdW is close kin to rev-vdW-DF2, so their agreement shows little. RPBE has no dispersion, so it binds large fragments too weakly, to the slab and to each other. A star marks what is adsorbed. Energies are electronic, with no zero-point energy unless they say so. PET-MAD ran with D3 dispersion. The slab is W24Si60, with its lowest 48 atoms held, in a cell of 1.24 nm² by 27.5 Å, with a dipole correction. Its k-mesh is 2×2 shifted for structures and 3×3 for energies, which are extrapolated from a Gaussian smearing of 0.2 eV. Each energy had a search for lower electronic states. rev-vdW-DF2's also tested for a magnet, and the other methods have spin only where it found one. In a bond or a structure the slab's atoms are marked (s) and the layer's (l), and z is from the slab's highest atom under the layer alone. Atoms count as bonded within 1.22 times the sum of their covalent radii plus 0.1 Å, and hollows of different stacking aren't told apart. Wavenumbers are with the slab held still, so by the reduced mass the stretch of a bond to one of its atoms is too low, by up to about half where that atom is much the lighter. The layer is held still too, so the stretch of a heavy atom's bond to one of its light atoms can be several times too low. The layer's copies are spectators, and whatever the equation names is added to them. Every structure has that same count, which stay whole on the slab but are arranged anew, and its energy is taken against the layer alone, as its own search arranged it, which needn't be the lowest way. What is added can squeeze the spectators into the rest of a small cell, which can cost more than on a wide face at this coverage. Only a metal atom that is added, bare or in a complex, may bond to spectators, and not if one of its ligands is their like. Any other bond to one counts as another species, and so as another step. Whether such a layer would form, or last at a process's temperature, isn't tested here.", "the_layer_alone_in_rev-vdW-DF2": {"copies_by_their_bonds": {"C to 2 Si": 5, "C to 1 W": 3, "C to 1 Si and 1 W": 3, "C to 1 Si": 1}, "it_rebuilds_the_face": "It moves atoms of the slab by up to about 1.7 Å."}, "known_errors": ["Against 9 binding energies of H, O and small molecules on Ru, Rh and Ir, derived from measurements, the mean absolute error was 0.33 eV (29% of the mean size) in rev-vdW-DF2, 0.49 (43%) in r²SCAN+rVV10, 0.33 (29%) in optB88-vdW and 0.29 (25%) in RPBE. In rev-vdW-DF2, all of them were too strong. RPBE's error is mostly that of NH₃ and two alkanes, which it binds too weakly or not at all. In rev-vdW-DF2, 7 differences between them of over 0.2 eV (0.61 on average) were 25% off, and 100% had the right sign. So rev-vdW-DF2 missed our pass mark (0.2 eV and 25%, with differences under 50% off and 85% right in sign). Trends between faces are barely tested. No measured case had a halogen, a precursor or a large ligand, or was on Mo or a compound.", "That check is of clean faces. Among spectators only two values were checked, water's binding among O on Ru and CO's barrier to burning among O on Rh (with 0.44 of a layer, against the measured 0.5), and the mean absolute error was 0.18 eV (20% of the mean size) in rev-vdW-DF2, 0.33 (37%) in r²SCAN+rVV10, 0.18 (21%) in optB88-vdW and 0.27 (30%) in RPBE. These are too few for a pass.", "A lower arrangement may exist. A fragment that is no step's reactant has seldom had such a start.", "Of 161 random states and tops on covered faces, a search twice as long from another seed found one lower by over 0.1 eV for 29 (18%), by 1.12 eV at most, and only a higher one for 25. It found one for 1 of the 2 that had none.", "In 14 random cases with no spin in the narrower cells, VASP's r²SCAN+rVV10 gave the saddles' heights over their two ends within 0.008 eV of this program's on average (1.0% of their mean size), and 0.04 eV at worst."], "search": "The learned potential PET-MAD relaxed 124 starts, and then 64 changes to the lowest. Some were set aside, as two spectators came within bonding distance (44 starts); it bonded to a spectator (22 starts); one of the slab's atoms left its site (15 starts); a spectator broke up (3 starts); a spectator rose out of contact with the slab (1 start). Another learned potential relaxed the lowest again. DFT relaxed 5 of the proposed structures.", "reaction": "3 SiH4(g) → SiH3SiHSiH3* + 2.5 H2(g)", "its_energy_eV": {"covered": {"r²SCAN+rVV10": 0.16, "optB88-vdW": -0.05, "RPBE": 1.29, "signs": "differ"}, "clean": {"rev-vdW-DF2": -1.13, "r²SCAN+rVV10": -1.15, "optB88-vdW": -1.16, "RPBE": -0.31}}, "rise_from_the_clean_face_eV": {"rev-vdW-DF2": 1.2, "r²SCAN+rVV10": 1.31, "optB88-vdW": 1.11, "RPBE": 1.6, "range": "0.49 eV, 38% of their mean size (0.20 eV without RPBE)", "signs": "agree"}, "in_rev-vdW-DF2": {"bonded": "Si to 1 Si", "bonded_on_the_clean_face": "Si to 1 Si", "bonds_to_the_slab_Å": {"Si5–Si(s)": [2.42]}, "own_bonds_Å": {"Si1–H2": 1.49, "Si1–H3": 1.49, "Si1–H4": 1.49, "Si1–Si5": 2.35, "Si5–H6": 1.5, "Si5–Si7": 2.36, "Si7–H8": 1.5, "Si7–H9": 1.49, "Si7–H10": 1.5}, "bader_charge_e": 0.29, "bader_charges_e": {"Si1": 2.05, "Si5": 0.71, "Si7": 1.96}, "work_function_eV": {"the_layer_alone": 5.82, "with_it": 5.74}, "wavenumbers_cm-1": "50 74 86 91 117 148 162 223 306 390 441 459 499 535 548 640 710 832 856 911 913 917 935 2111 2140 2141 2151 2160 2173 2183", "to_the_nearest_spectators_Å": ["H9–O(l) 2.61", "Si5–O(l) 2.76", "Si1–O(l) 2.94"], "structure_Å": "Si1 0.00 0.00 3.23; H2 -0.10 -1.30 3.96; H3 -0.73 -0.12 1.93; H4 -0.64 1.09 4.03; Si5 2.25 0.57 2.86; H6 2.48 1.91 3.49; Si7 3.77 -0.90 3.88; H8 5.15 -0.33 3.85; H9 3.78 -2.23 3.21; H10 3.36 -1.09 5.31; Si(s) 3.23 1.06 0.69; O(l) 3.67 -4.29 1.60; O(l) 0.68 2.40 1.51; O(l) 1.10 -2.01 1.38"}, "doubts": ["Some of these results are doubtful; see the notes after them."], "notes_on_the_results": {"doubts": ["SiH3SiHSiH3*, with the layer, moves an atom of the slab by about 1.75 Å, so it doesn't simply lie on the face as that was cut.", "The layer itself may not last. In rev-vdW-DF2 a structure of it in which one of the slab's atoms left its site lay 1.03 eV lower, and was set aside."]}, "run_times": ["a search for a fragment's layers with the learned potential PET-MAD (140 atoms): 8,206 s on 16 vCPUs (AMD EPYC).", "anneals by molecular dynamics, and relaxations with a learned potential, and not DFT (108 atoms): 87 s on one shared H100.", "relaxations with a learned potential, and not DFT, 2 runs (108 to 118 atoms): 1 to 2 s each on one shared H100.", "rev-vdW-DF2 relaxation of a slab in our DFT code, 10 runs (108 to 118 atoms): 129 to 382 s each on 16 vCPUs (AMD EPYC, Intel Xeon).", "rev-vdW-DF2 single point on a slab in our DFT code, with a search for lower electronic states, 6 runs (108 to 118 atoms): 23 to 488 s each on 16 vCPUs (AMD EPYC, Intel Xeon).", "a search for a fragment's poses with the learned potential PET-MAD (94 atoms): 392 s on 16 vCPUs (AMD EPYC).", "a search for a fragment's poses among spectators with the learned potential PET-MAD (118 atoms): 1,060 s on 16 vCPUs (Intel Xeon).", "r²SCAN+rVV10 single point on a slab in our DFT code, with a search for lower electronic states, 3 runs (108 to 118 atoms): 145 to 241 s each on 16 vCPUs (Intel Xeon).", "optB88-vdW single point on a slab in our DFT code, with a search for lower electronic states, 3 runs (108 to 118 atoms): 69 to 97 s each on 16 vCPUs (Intel Xeon).", "RPBE single point on a slab in our DFT code, with a search for lower electronic states, 3 runs (108 to 118 atoms): 48 to 104 s each on 16 vCPUs (AMD EPYC, Intel Xeon).", "rev-vdW-DF2 force constants of an adsorbate by finite differences in our DFT code, 2 runs (118 atoms): 386 to 845 s each on 16 vCPUs (Intel Xeon)."]}